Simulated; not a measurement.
{"formula": "GdBi3Cr4O12", "space_group": "Pm", "property": "Bader charges", "method": {"name": "r²SCAN+U (U = 1 eV on Cr), with Bader's analysis of the density", "program": "our DFT code", "known_error": "In our tests on over 100 crystals, our DFT code's and VASP's mean charges of an element differed by 0.01 e in the median, and by about 0.3 e at most, in perchlorates, where our DFT code's match a calculation with all the electrons."}, "notes": ["A Bader charge is not an oxidation state: in a salt it's usually smaller, and in an alloy it also counts how the atoms share the space.", "Our own script averages the atoms' charges, and gives any maximum of the density on a bond between two like atoms of a non-metal or metalloid to those atoms.", "The values leave out spin–orbit coupling.", "The remaining notes are on the crystal's structure and ground state.", "In our tests on oxides, the gap in r²SCAN with a U missed measured ones by 0.5 eV on average, and was about as often too wide as too narrow.", "With spin–orbit coupling a gap in r²SCAN+U is usually too narrow, so it needn't be nearer the real one than the gap without.", "r²SCAN+U can choose the wrong magnetic order, or give one to a crystal that really has none."], "caution": "The crystal's structure or ground state is in some doubt; see the notes after the results.", "values": {"mean_charges_e": {"Gd": 2.17, "Bi": 1.97, "Cr": 1.86, "O": -1.29}, "mean_basin_volumes_Å3": {"Gd": 13.9, "Bi": 16.1, "Cr": 7.5, "O": 11.5}}, "structure": {"cell": {"a": 5.383, "b": 7.712, "c": 5.564, "beta": 90.01}, "sites": [["Gd", "1a", -0.0005, 0, -0.0012], ["Bi", "1a", 0.4767, 0, 0.4934], ["Bi", "1b", 0.4962, 0.5, 0.3952], ["Bi", "1b", 0.979, 0.5, 0.8964], ["Cr", "2c", 0.4853, 0.2478, 0.9416], ["Cr", "2c", 0.9858, 0.2485, 0.4426], ["O", "1a", 0.5799, 0, 0.9188], ["O", "1a", 0.8969, 0, 0.413], ["O", "1b", 0.0758, 0.5, 0.4655], ["O", "1b", 0.3969, 0.5, 0.9649], ["O", "2c", 0.183, 0.2022, 0.7412], ["O", "2c", 0.2787, 0.2004, 0.2324], ["O", "2c", 0.6829, 0.2922, 0.6426], ["O", "2c", 0.7881, 0.2897, 0.1432]], "relaxed_in": "r²SCAN+U (U = 1 eV on Cr)", "starting_structure": "a guess, made by putting other elements into another crystal's structure, and relaxing or resizing it with learned potentials"}, "ground_state": {"method": "r²SCAN+U", "program": "our DFT code", "energy_above_hull_meV_per_atom": 17, "magnetic_order": "ferrimagnetic", "kind_of_order_is_decided_in_this_method": false}, "notes_on_the_results": {"notes": ["The remaining notes are on the crystal's structure and ground state.", "The magnetic order is undecided, since most of the net moment is that of Gd spins, alone or in chains or layers, on which the other spins' couplings largely cancel, and no order was obtained that differs only in that these alternate."]}, "run_times": {"this_property": ["Our DFT code, r²SCAN+U single point with Bader charges (20 atoms, 180 k-points, spin-polarised): 6.0 min on 16 vCPUs (Intel Xeon)."]}}